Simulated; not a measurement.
{"formula": "CrSb2", "space_group": "Pnnm", "property": "Mössbauer parameters", "of": {"nucleus": "121Sb"}, "method": {"name": "r²SCAN", "program": "dft", "known_error": "In our tests its isomer shifts missed 16 measured ones by 0.5 mm/s on average, and its quadrupole couplings missed 83 measured ones of various elements, three of them Sb's, by 10% in the median."}, "notes": ["The parameters are for atoms at rest. Velocities are for the γ ray of 37.13 keV. The coupling is eQVzz, for the ground level's tabulated quadrupole moment Q of −543 mb (Stone, IAEA, INDC(NDS)-0833, 2021).", "The hyperfine field rests on the calculated magnetic order, leaves out its orbital and dipolar parts, and isn't given as a value. At Sb in Pd₂MnSb it was 15% too large (Phys. Rev. C 13, OSTI 7362589).", "The isomer shift is against InSb, from the density at the nucleus by a straight line that is fitted to the measured shifts of 16 sites. In our tests that line put InSb itself at +0.47 mm/s, and not at zero. How well it ranks similar crystals hasn't been tested.", "Spin–orbit coupling is left out, which can move the gradients at and beside Sb. In our tests it moved some heavy elements' by next to nothing, and Bi's in Bi₂Se₃ by over half.", "The gradients are those of the magnetic state, whose order, uneven filling of the orbitals or slight distortion can give a site a gradient or an asymmetry that the structure's symmetry forbids.", "The remaining notes are on the crystal's structure and ground state.", "r²SCAN puts the magnetic metals Cr, Fe and Co too low in energy beside many of their compounds, so one that has been made can seem unstable, most of all where that element is among its competing phases.", "r²SCAN can give a metal moments that are too large, or that the real one lacks, and can choose the wrong order.", "r²SCAN's large moments on Cr made several metals' volumes over 5% too large in our tests."], "caution": "The crystal's structure or ground state is in some doubt; see the notes after the results.", "values": {"sites": {"Sb": {"isomer_shift_mm_per_s": -0.47, "quadrupole_coupling_mm_per_s": 12.58, "Vzz_1e21_V_per_m2": -28.7, "asymmetry": 0.04, "Vzz_axis": "at 44° to its shortest bond (to Cr)", "contact_hyperfine_field_T": null}}}, "structure": {"cell": {"a": 6.085, "b": 6.952, "c": 3.323}, "sites": [["Cr", "2a", 0, 0, 0], ["Sb", "4g", 0.1767, 0.3648, 0]], "relaxed_in": "r²SCAN", "starting_structure": "a measured one from the Crystallography Open Database"}, "ground_state": {"method": "r²SCAN", "program": "dft", "energy_above_hull_meV_per_atom": 16, "magnetic_order": "antiferromagnetic"}, "notes_on_the_results": {"notes": ["At Sb the calculation gives a contact hyperfine field of size 7.5 T.", "By Löwdin's projections, Sb's valence shell holds 1.68 s and 3.46 p electrons, of which the p orbital along the axis of Vzz holds 1.36 electrons, and the two across it 1.05 each on average. These counts move charge from anions to cations, so they compare only between sites with like neighbours, and to about 0.03 electron. In our tests such counts followed large changes of a gradient, but not always those of about 10%. In a few test crystals an s electron was worth about −19 mm/s of shift, and a p electron +1.", "The remaining notes are on the crystal's structure and ground state.", "In its magnetic order, a distortion strains the crystal by up to 0.3% and shifts atoms by up to 0.02 Å, which is averaged out in the structure that is given."]}, "run_times": {"this_property": ["r²SCAN single point with electric field gradients, 2 runs (12 atoms, spin-polarised): 14 s (308 k-points) and 48 s (720 k-points) on 16 vCPUs.", "r²SCAN single point (12 atoms, 320 k-points, spin-polarised): 32 s on 16 vCPUs (AMD EPYC).", "Together these used 25 vCPU-minutes."]}}